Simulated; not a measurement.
{"formula": "Li2Ta4O11", "space_group": "R-3c", "property": "Bader charges", "method": {"name": "r²SCAN, with Bader's analysis of the density", "program": "our DFT code", "known_error": "In our tests on over 100 crystals, our DFT code's and VASP's mean charges of an element differed by 0.01 e in the median, and by about 0.3 e at most, in perchlorates, where our DFT code's match a calculation with all the electrons."}, "notes": ["Sites are numbered by element in the order of the structure's list, and are given only where an element's atoms differ by 0.05 e or more.", "A Bader charge is not an oxidation state: in a salt it's usually smaller, and in an alloy it also counts how the atoms share the space.", "Our own script averages the atoms' charges, and gives any maximum of the density on a bond between two like atoms of a non-metal or metalloid to those atoms.", "The values leave out spin–orbit coupling.", "The remaining notes are on the crystal's structure and ground state.", "In a wide-gap oxide of Ti, V, Nb, Ta, Mo or W, the gap in r²SCAN is typically 0 to 15% below the measured edge of absorption, by our tests.", "With spin–orbit coupling a gap in r²SCAN is usually too narrow, so it needn't be nearer the real one than the gap without."], "values": {"mean_charges_e": {"Li": 0.93, "Ta": 3.07, "O": -1.28}, "charges_of_unlike_sites_e": {"O1": -1.32, "O2": -1.24, "O3": -1.29}, "mean_basin_volumes_Å3": {"Li": 4.0, "Ta": 8.9, "O": 14.4}}, "structure": {"cell": {"a": 6.219, "c": 36.579}, "sites": [["Li", "12c", 0, 0, 0.1476], ["Ta", "6b", 0, 0, 0], ["Ta", "18e", 0.3586, 0, 0.25], ["O", "12c", 0, 0, 0.0933], ["O", "18e", 0.756, 0, 0.25], ["O", "36f", 0.0575, 0.2872, 0.531]], "relaxed_in": "r²SCAN", "starting_structure": "a calculated one from the Materials Project"}, "ground_state": {"method": "r²SCAN", "program": "our DFT code", "energy_above_hull_meV_per_atom": 31, "magnetic_order": "none"}, "run_times": {"this_property": ["Our DFT code, r²SCAN single point with Bader charges (34 atoms, 100 k-points): 12 s on 16 vCPUs (AMD EPYC)."]}}